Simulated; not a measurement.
{"formula": "CoRhGe", "space_group": "P4/nmm", "property": "magnetic ground state among collinear orders", "method": {"name": "r²SCAN", "program": "dft", "known_error": "On metals of V to Ni other than oxides and halides in our tests, it told rightly whether a magnet has a net moment or is an antiferromagnet in 82 of 96, made strong magnets' net moments 14% too large on average, and gave moments to 13 of 22 that have no magnetic order. Its competing phases and elements may have used any of our builds. Put on one zero, their energies agreed within 0.13 meV per atom in nine of ten, but about one magnetic run in fifty ended in another state."}, "notes": ["The moments are spins alone, and a site's is that within a sphere whose radius is about 0.4 of its atom's shortest bond.", "Moments that are too large can reverse the polarisation's sign, as they do in iron.", "r²SCAN puts the magnetic metals Cr, Fe and Co too low in energy beside many of their compounds, so one that has been made can seem unstable, most of all where that element is among its competing phases.", "In our tests r²SCAN made most magnetic metals' net moments too large, a few by over half. A weak moment can be several times too large, and even a large one may not be real."], "caution": "Some of these results are doubtful; see the notes after them.", "structure": {"origin_choice": 2, "cell": {"a": 3.537, "c": 6.373}, "sites": [["Co", "2a", 0.75, 0.25, 0], ["Rh", "2c", 0.25, 0.25, 0.3493], ["Ge", "2c", 0.25, 0.25, 0.73]], "relaxed_in": "r²SCAN", "starting_structure": "a calculated one from the Alexandria database"}, "values": {"magnetic_order": "ferromagnetic", "kind_of_order_is_decided_in_this_method": false, "net_moment_μB_per_formula_unit": 1.72, "magnetisation_T": 0.5, "site_moments_μB": {"Co": 1.68, "Rh": [0.19, 0.05], "Ge": -0.03}, "spin_polarisation_at_fermi_level_percent": -42, "list_of_orders_from_another_structure_or_filling": [{"order": "spins opposed in 1/4 of the Co–Co pairs at 2.52 Å and half at 6.21 Å", "energy_meV_per_magnetic_atom": -26}, {"order": "spins opposed in 1/4 of the Co–Co pairs at 2.52 Å and all at 6.21 Å", "energy_meV_per_magnetic_atom": -19.7}, {"order": "spins opposed in 1/4 of the Co–Co pairs at 2.52 Å and none at 6.21 Å", "energy_meV_per_magnetic_atom": -16.2}, {"order": "spins opposed in none of the Co–Co pairs at 2.52 Å and all at 6.21 Å", "energy_meV_per_magnetic_atom": -13.3}, {"order": "parallel spins", "energy_meV_per_magnetic_atom": 0}, {"order": "spins opposed in all of the Co–Co pairs at 2.52 Å and all at 6.21 Å", "energy_meV_per_magnetic_atom": 172}]}, "ground_state": {"method": "r²SCAN", "program": "dft", "energy_above_hull_meV_per_atom": 104}, "notes_on_the_results": {"notes": ["By their coarse meshes of k-points, the list's energies can be several meV off.", "The polarisation is averaged over about 0.1 eV, and is negative since it favours the minority spin.", "The magnetic order is undecided, since an order that lay near or below parallel spins in rougher runs has no final run on this structure. The values are for the lowest that has one.", "This is the lowest state found from 12 collinear starts. The list's distances and energies, per Co, are from rougher runs with fewer k-points, on the structure to which parallel spins first relaxed. With the two compared states relaxed and with the full k-points, the best other state lies 5.3 meV per Co higher. The list leaves out further states, from +7.1 up.", "Parallel spins gain 94 meV per Co by a distortion that changes the crystal's symmetry, to which an opposed order led.", "A distortion to a lower symmetry strains the crystal by up to 0.5% and shifts atoms by up to 0.06 Å, which is averaged out in the structure that is given.", "Another order, which lay 19.7 meV per Co below parallel spins in the rougher runs, has no final run on this state's structure. So their lead may be smaller.", "The list is from before parallel spins gained 94 meV per Co, so its differences hold much of that gain, and aren't couplings of the spins."]}}